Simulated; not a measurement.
{"formula": "ZnAlON", "space_group": "Pca2_1", "property": "orbital make-up of the electronic states", "method": {"name": "r²SCAN, with Löwdin's projections of the states", "program": "our DFT code", "known_error": "In our tests on 61 crystals, our DFT code and VASP agreed within 0.05 eV on a centre and 1 point on a share nine times in ten, but another choice of orbitals often changes a share by 10 to 60% of itself, and typically moves a centre by 0.1 eV, or by 0.3 for an early metal's d and 0.7 for a metal's p."}, "notes": ["Our DFT code projects the states on free atoms' orbitals, made orthogonal by Löwdin's method, and our own script averages over energy, so counts and shares are approximate.", "A shell's centre is the mean energy of the middle 80% of its filled states, over all its element's atoms, and its marks are the means around their 10% and 90% points. Its count includes its share of the bonds, so a formally empty shell has one too.", "What a shell has below the lowest energy that is counted, as in the 2s bands of N, O and F, is left out, so its count can be short.", "In our tests against measurement (in arXiv:1505.05245 and arXiv:2007.11150), r²SCAN put the d states of Zn and Cd 1.6 to 3.2 eV too high.", "Energies are from the valence-band top, and states are counted down to −12 eV, or −17 for Zn 3d. A shell may have gaps between its marks, so its centre is a mean and needn't be a level. Weight in a distant band can pull a mark far out, and the centre too.", "The shares of the highest filled and the lowest empty state are means over any states that are degenerate with them. Those within 0.3 eV can differ, since a flatter band nearby can outweigh that state.", "The remaining notes are on the crystal's structure and ground state.", "The gap in r²SCAN is typically 20 to 30% too narrow, by our tests."], "caution": "Some of these results are doubtful; see the notes after them.", "values": {"filled_shells": {"Zn 3d": {"electrons_per_atom": 9.9, "centre_eV": -5.75, "lower_mark_eV": -6.5, "upper_mark_eV": -4.1}, "Al 3p": {"electrons_per_atom": 0.8, "centre_eV": -5.3, "lower_mark_eV": -7.5, "upper_mark_eV": -1.4}, "O 2p": {"electrons_per_atom": 5.2, "centre_eV": -5.44, "lower_mark_eV": -7.7, "upper_mark_eV": -3.5}, "N 2p": {"electrons_per_atom": 4.8, "centre_eV": -2.68, "lower_mark_eV": -6.3, "upper_mark_eV": -0.5}}, "shares_within_0.3_eV_of_the_valence_band_top_percent": {"N 2p": 77, "Zn 3d": 14, "Al 3p": 4, "O 2p": 2, "the rest": 4}, "shares_within_0.3_eV_of_the_conduction_band_bottom_percent": {"N 2p": 7, "Zn 3d": 3, "Al 3p": 1, "O 2p": 1, "the rest": 88}, "shares_of_the_highest_filled_state_percent": {"N 2p": 78, "Zn 3d": 14, "Al 3p": 4, "O 2p": 1, "the rest": 3}, "shares_of_the_lowest_empty_state_percent": {"N 2p": 3, "Zn 3d": 3, "the rest": 94}}, "structure": {"cell": {"a": 5.38, "b": 7.073, "c": 5.049}, "sites": [["Zn", "4a", 0.1588, 0.0651, 0], ["Al", "4a", 0.0774, 0.6168, 0.1065], ["O", "4a", 0.1296, 0.5533, 0.7621], ["N", "4a", 0.0265, 0.1465, 0.6612]], "relaxed_in": "r²SCAN", "starting_structure": "a calculated one from the Open Quantum Materials Database"}, "ground_state": {"method": "r²SCAN", "program": "our DFT code", "energy_above_hull_meV_per_atom": 65, "magnetic_order": "none"}, "notes_on_the_results": {"notes": ["The rest of the states lies in shells that aren't named, such as most elements' outer s, or in no orbital, as between the atoms. At the conduction-band bottom it is so large that the named shells are a poor description. Most metals' empty p shells aren't projected on, so their neighbours' counts and shares take in part of that weight.", "The remaining notes are on the crystal's structure and ground state.", "The crystal lies 65 meV per atom above another structure of this formula, one from OQMD in space group Pmc2_1."]}, "run_times": {"this_property": ["Our DFT code, r²SCAN single point with density of states (16 atoms, 100 k-points, 968-point k-mesh for the density of states): 29 s on 16 vCPUs (AMD EPYC)."]}}